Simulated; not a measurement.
{"formula": "C16H16S8", "space_group": "P2_1/c", "property": "Bader charges", "method": {"name": "r²SCAN+rVV10, with Bader's analysis of the density", "program": "our DFT code", "known_error": "In our tests on over 100 crystals, our DFT code's and VASP's mean charges of an element differed by 0.01 e in the median, and by about 0.3 e at most, in perchlorates, where our DFT code's match a calculation with all the electrons."}, "notes": ["Sites are numbered by element in the order of the structure's list, and are given only where an element's atoms differ by 0.05 e or more.", "A Bader charge is not an oxidation state: in a salt it's usually smaller, and in an alloy it also counts how the atoms share the space.", "Our own script averages the atoms' charges, and gives any maximum of the density on a bond between two like atoms of a non-metal or metalloid to those atoms.", "The remaining notes are on the crystal's structure and ground state.", "In a crystal of molecules, the gap in r²SCAN+rVV10 was typically 35 to 45% narrower than by G₀W₀ in our tests."], "structure": {"cell": {"a": 11.426, "b": 9.074, "c": 10.096, "beta": 100.69}, "sites": [["C", "4e", 0.0577, 0.0199, 0.3299], ["C", "4e", 0.1122, 0.017, 0.8997], ["C", "4e", 0.1336, 0.5382, 0.9156], ["C", "4e", 0.2058, 0.107, 0.8482], ["C", "4e", 0.3636, 0.0704, 0.0799], ["C", "4e", 0.3675, 0.5989, 0.946], ["C", "4e", 0.3698, 0.7171, 0.8416], ["C", "4e", 0.4127, 0.5327, 0.6465], ["H", "4e", 0.0449, 0.0871, 0.9315], ["H", "4e", 0.1534, 0.5517, 0.4847], ["H", "4e", 0.1669, 0.1913, 0.776], ["H", "4e", 0.2656, 0.0391, 0.8015], ["H", "4e", 0.2835, 0.7289, 0.7749], ["H", "4e", 0.3621, 0.011, 0.4016], ["H", "4e", 0.3981, 0.6767, 0.3874], ["H", "4e", 0.4447, 0.6058, 0.0273], ["S", "4e", 0.0376, 0.6184, 0.2779], ["S", "4e", 0.2379, 0.6177, 0.0281], ["S", "4e", 0.2957, 0.2082, 0.9892], ["S", "4e", 0.4791, 0.6734, 0.7343]], "relaxed_in": "r²SCAN+rVV10", "starting_structure": "a measured one from the Crystallography Open Database"}, "values": {"mean_charges_e": {"C": -0.32, "H": 0.07, "S": 0.49}, "charges_of_unlike_sites_e": {"C1": -0.55, "C2": -0.08, "C3": -0.54, "C4": -0.08, "C5": -0.57, "C6": -0.08, "C7": -0.09, "C8": -0.54}, "mean_basin_volumes_Å3": {"C": 11.9, "H": 6.4, "S": 25.1}}, "ground_state": {"method": "r²SCAN+rVV10", "program": "our DFT code", "energy_above_hull_meV_per_atom": 331, "magnetic_order": "none"}, "notes_on_the_results": {"notes": ["The basins leave out 4% of the cell, where the density is under 0.001 electrons per bohr³."]}, "run_times": {"this_property": ["Our DFT code, r²SCAN+rVV10 single point with Bader charges (80 atoms, 40 k-points): 3.9 min on 16 vCPUs (Intel Xeon)."]}}